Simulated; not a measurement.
{"formula": "Mg3Zr2In3", "space_group": "Pmmm", "property": "electric field gradients and quadrupole couplings", "method": {"name": "r²SCAN", "program": "dft", "known_error": "In our tests on 74 crystals, 83 quadrupole couplings of various elements lay typically 10% from the measured ones, and within 25% four times in five, though small ones can be far off."}, "notes": ["The gradients are for atoms at rest. Vzz is the tensor's principal value of largest size. A coupling is the size of eQVzz/h, for the isotope's tabulated quadrupole moment Q (Stone, IAEA, INDC(NDS)-0833, 2021). A site's number counts its element's sites in the structure's order.", "Spin–orbit coupling is left out, which can move the gradients at and beside In. In our tests it moved some heavy elements' by next to nothing, and Bi's in Bi₂Se₃ by over half."], "caution": "Some of these results are doubtful; see the notes after them.", "values": {"sites": {"Mg1": {"Vzz_1e21_V_per_m2": 1.46, "asymmetry": 0.65, "isotope": "25Mg", "quadrupole_coupling_size_MHz": 7.0, "highest_NQR_line_MHz": 1.96}, "Mg2": {"Vzz_1e21_V_per_m2": 1.64, "asymmetry": 0.0, "isotope": "25Mg", "quadrupole_coupling_size_MHz": 7.91, "highest_NQR_line_MHz": 2.37}, "Mg3": {"Vzz_1e21_V_per_m2": 1.32, "asymmetry": 0.25, "isotope": "25Mg", "quadrupole_coupling_size_MHz": 6.37, "highest_NQR_line_MHz": 1.89}, "Zr": {"Vzz_1e21_V_per_m2": -0.47, "asymmetry": 0.96, "isotope": "91Zr", "quadrupole_coupling_size_MHz": 2.01, "highest_NQR_line_MHz": 0.534}, "In1": {"Vzz_1e21_V_per_m2": 15.9, "asymmetry": 0.95, "Vzz_axis": "along b", "isotope": "115In", "quadrupole_coupling_size_MHz": 296, "highest_NQR_line_MHz": 45.6}, "In2": {"Vzz_1e21_V_per_m2": 14.6, "asymmetry": 0.27, "Vzz_axis": "along c", "isotope": "115In", "quadrupole_coupling_size_MHz": 272, "highest_NQR_line_MHz": 45.0}}}, "structure": {"cell": {"a": 4.319, "b": 4.419, "c": 8.97}, "sites": [["Mg", "1a", 0, 0, 0], ["Mg", "1c", 0, 0, 0.5], ["Mg", "1f", 0.5, 0.5, 0], ["Zr", "2r", 0, 0.5, 0.2562], ["In", "1h", 0.5, 0.5, 0.5], ["In", "2s", 0.5, 0, 0.2408]], "relaxed_in": "r²SCAN", "starting_structure": "a guess, made by putting other elements into another crystal's structure, and relaxing or resizing it with learned potentials"}, "ground_state": {"method": "r²SCAN", "program": "dft", "energy_above_hull_meV_per_atom": 0, "magnetic_order": "none"}, "notes_on_the_results": {"notes": ["By Löwdin's projections, In1's p orbital along the axis of Vzz holds 0.72 electrons, and the two across it 0.93 each on average; In2's p orbital along the axis of Vzz holds 0.87 electrons, and the two across it 1.01 each on average. These counts move charge from anions to cations, so they compare only between sites with like neighbours, and to about 0.03 electron. In our tests such counts followed large changes of a gradient, but not always those of about 10%.", "At Mg1, Mg2, Mg3 and Zr, a coarser mesh of k-points may change the gradient by up to a quarter, or by 0.04 × 10²¹ V/m² where it is small.", "Where the asymmetry is near 1, Vzz's sign and axis say little.", "The remaining notes are on the crystal's structure and ground state.", "Learned potentials relaxed some other structures of this formula and put them higher, and DFT didn't calculate them, so one may still be lower."]}, "run_times": {"this_property": ["r²SCAN single point with electric field gradients, 2 runs (8 atoms): 10 s (1,100 k-points) and 20 s (2,352 k-points) on 16 vCPUs (AMD EPYC).", "r²SCAN single point (8 atoms, 512 k-points): 23 s on 4 vCPUs (AMD EPYC).", "Together these used 9.5 vCPU-minutes."]}}